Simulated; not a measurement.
{"formula": "C12H8INO2", "space_group": "Fdd2", "property": "band gap", "method": {"name": "HSE06, without phonons or spin–orbit coupling, but for the values that name the coupling", "program": "dft", "known_error": ""}, "notes": ["HSE06's band edges were sought on its k-mesh, at points where the ground state's bands lie at or near their edges, and where its own levels pointed to a narrower gap. So a place that symmetry doesn't fix is usually taken from those bands, and is only rough.", "The change that spin–orbit coupling makes to the gap is from HSE06 made self-consistent with it.", "Coordinates of k are in the reciprocal axes of the conventional cell."], "values": {"band_gap_eV": 2.54, "gap_type": "indirect", "valence_top_at": "zone-boundary point k = (0, 0, 1)", "conduction_bottom_at": "Γ", "least_direct_gap_eV": 2.69, "least_direct_gap_at": "near k = (0.12, 0.92, 1)", "band_gap_with_spin_orbit_eV": 2.5, "least_direct_gap_with_spin_orbit_eV": 2.65}, "structure": {"cell": {"a": 7.836, "b": 18.549, "c": 14.26}, "sites": [["C", "8a", 0, 0, 0], ["C", "8a", 0, 0, 0.103], ["C", "8a", 0, 0, 0.2974], ["C", "8a", 0, 0, 0.8039], ["C", "16b", 0.0128, 0.0653, 0.25], ["C", "16b", 0.0152, 0.0647, 0.1532], ["C", "16b", 0.0951, 0.0514, 0.8523], ["C", "16b", 0.0942, 0.0512, 0.9496], ["H", "16b", 0.0173, 0.1154, 0.2888], ["H", "16b", 0.0248, 0.1155, 0.1163], ["H", "16b", 0.079, 0.3407, 0.2365], ["H", "16b", 0.0806, 0.3414, 0.0649], ["O", "16b", 0.0125, 0.0581, 0.4399], ["N", "8a", 0, 0, 0.3989], ["I", "8a", 0, 0, 0.6566]], "relaxed_in": "r²SCAN+rVV10", "starting_structure": "a measured one from the Crystallography Open Database"}, "ground_state": {"method": "r²SCAN+rVV10", "program": "dft", "energy_above_hull_meV_per_atom": 388, "band_gap_eV": 1.86, "band_gap_with_spin_orbit_eV": 1.83, "magnetic_order": "none"}, "notes_on_the_results": {"notes": ["The remaining notes are on the crystal's structure and ground state.", "Its volume ends 7% smaller than in the measured structure from which it began. The calculation leaves out thermal and zero-point expansion."]}, "run_times": {"this_property": ["HSE06 single point with band energies, 2 runs (48 atoms): 49 s (3×3×3 k-mesh, bands at 6 k-points) and 2.0 min (12 k-points, bands at 2 k-points) on 16 vCPUs.", "HSE06+SOC single point with band energies (48 atoms, 12 k-points, bands at 2 k-points): 4.6 min on 32 vCPUs (Intel Xeon).", "Together these used 3.2 vCPU-hours."]}}